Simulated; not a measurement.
{"formula": "SnO(SeO3)", "space_group": "Ima2", "property": "Bader charges", "method": {"name": "r²SCAN, with Bader's analysis of the density", "program": "our DFT code", "known_error": "In our tests on over 100 crystals, our DFT code's and VASP's mean charges of an element differed by 0.01 e in the median, and by about 0.3 e at most, in perchlorates, where our DFT code's match a calculation with all the electrons."}, "notes": ["Sites are numbered by element in the order of the structure's list, and are given only where an element's atoms differ by 0.05 e or more.", "A Bader charge is not an oxidation state: in a salt it's usually smaller, and in an alloy it also counts how the atoms share the space.", "Our own script averages the atoms' charges, and gives any maximum of the density on a bond between two like atoms of a non-metal or metalloid to those atoms.", "The values leave out spin–orbit coupling.", "The remaining notes are on the crystal's structure and ground state.", "The gap in r²SCAN is typically 20 to 30% too narrow, by our tests."], "structure": {"cell": {"a": 6.572, "b": 13.379, "c": 3.964}, "sites": [["Sn", "4b", 0.25, 0.1523, 0], ["Se", "4b", 0.25, 0.6145, 0.3028], ["O", "4b", 0.25, 0.0117, 0.7838], ["O", "4b", 0.25, 0.1911, 0.5015], ["O", "8c", 0.0583, 0.6394, 0.5833]], "relaxed_in": "r²SCAN", "starting_structure": "a calculated one from the Open Quantum Materials Database"}, "values": {"mean_charges_e": {"Sn": 2.64, "Se": 2.16, "O": -1.2}, "charges_of_unlike_sites_e": {"O1": -1.19, "O2": -1.29, "O3": -1.16}, "mean_basin_volumes_Å3": {"Sn": 10.6, "Se": 15.2, "O": 15.3}}, "ground_state": {"method": "r²SCAN", "program": "our DFT code", "energy_above_hull_meV_per_atom": 72, "magnetic_order": "none"}, "run_times": {"this_property": ["Our DFT code, r²SCAN single point with Bader charges (12 atoms, 240 k-points): 26 s on 4 vCPUs (AMD EPYC)."]}}